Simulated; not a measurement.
{"formula": "GeNTe", "space_group": "Cm", "property": "band gap", "method": {"name": "HSE06, without phonons or spin–orbit coupling, but for the values that name the coupling", "program": "dft", "known_error": "In our tests on 150 semiconductors to which it gave 1 to 4 eV, HSE06 missed the measured gap by 0.3 eV on average, and was up to about 1 eV too narrow in ionic ones."}, "notes": ["HSE06's band edges were sought on its k-mesh, at points where the ground state's bands lie at or near their edges, and where its own levels pointed to a narrower gap. So a place that symmetry doesn't fix is usually taken from those bands, and is only rough.", "The change that spin–orbit coupling makes to the gap is from HSE06 made self-consistent with it.", "In our tests on 16 gaps under 4 eV, HSE06 with the coupling was 0.2 eV narrower than measured on average, and it can be 1 eV narrower in an ionic crystal.", "Coordinates of k are in the reciprocal axes of the conventional cell."], "caution": "The crystal's structure or ground state is in some doubt; see the notes after the results.", "structure": {"cell": {"a": 6.757, "b": 3.906, "c": 13.755, "beta": 102.29}, "sites": [["Ge", "2a", 0, 0, 0], ["Ge", "2a", 0.121, 0, 0.5096], ["N", "2a", 0.481, 0, 0.2263], ["N", "2a", 0.6255, 0, 0.2804], ["Te", "2a", 0.2836, 0, 0.8852], ["Te", "2a", 0.5042, 0, 0.6245]], "relaxed_in": "r²SCAN+rVV10", "starting_structure": "a calculated one from the Alexandria database"}, "values": {"band_gap_eV": 1.59, "gap_type": "indirect", "valence_top_at": "Γ", "conduction_bottom_at": "near k = (0.69, 0, −0.26)", "least_direct_gap_eV": 2.23, "least_direct_gap_at": "Γ", "band_gap_with_spin_orbit_eV": 1.45, "least_direct_gap_with_spin_orbit_eV": 2.08}, "ground_state": {"method": "r²SCAN+rVV10", "program": "dft", "energy_above_hull_meV_per_atom": 173, "band_gap_eV": 1.26, "band_gap_with_spin_orbit_eV": 1.14, "magnetic_order": "none"}, "notes_on_the_results": {"notes": ["The remaining notes are on the crystal's structure and ground state.", "The crystal's relaxation moved far from the starting structure."]}, "run_times": {"this_property": ["HSE06 single point with band energies, 2 runs (6 atoms): 10 s (21 k-points, bands at 2 k-points) and 24 s (98 k-points, bands at 9 k-points) on 16 vCPUs (AMD EPYC).", "HSE06+SOC single point with band energies (6 atoms, 21 k-points, bands at 2 k-points): 52 s on 16 vCPUs (AMD EPYC).", "Together these used 23 vCPU-minutes."]}}